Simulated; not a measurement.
{"formula": "HfGe2", "space_group": "Cmcm", "property": "phonon spectrum", "method": {"name": "harmonic phonons by finite displacements in r²SCAN", "program": "The DFT code for the forces and phonopy 4.13 for the interpolation, with our own scripts for the force constants and sums", "known_error": "In our tests on crystals that r²SCAN makes metals without moments, the entropy at 298 K was typically 2% from the measured one and at worst 13% too low (13 crystals), the highest optical frequency at Γ, without any longitudinal shift, typically 4% and at worst 14% (14), and the zone's boundary wasn't tested."}, "notes": ["The force constants are from frozen waves at 6 distinct wavevectors, on a superlattice that is at least 7 Å across.", "The electrons are smeared by 0.15 eV, which weakens any anomaly that comes from the Fermi surface.", "On a superlattice under 10 Å across the displacements may be off by 5% or more, since it has few of the long waves on which they rest.", "The sums over the modes are given whether or not the crystal survives to each temperature, and leave out anharmonicity, thermal expansion and the electrons' part.", "The k-points can move a metal's low modes far: in our tests a denser mesh raised one by half in one metal, and made a large imaginary one real in another.", "An instability that the Fermi surface causes between the calculated wavevectors could be missed, as could a weak one to a uniform strain.", "The Debye temperature is that of a Debye spectrum with the same mean frequency, and can lie far from the usual one, which rests on the sound waves.", "The dispersion's lines are in the reciprocal axes of the conventional cell, and run from Γ up to the wave that doubles the primitive cell. A point with * is interpolated, which is least sure for the lowest branches, and can make a real mode imaginary. On a superlattice under 10 Å across, a low mode with * can be off by half or more, as one was in our test of HfVGe.", "Wavevectors q are in the reciprocal axes of the conventional cell.", "The values leave out spin–orbit coupling."], "values": {"has_imaginary_modes": false, "highest_frequency_cm-1": 246, "optical_frequencies_at_gamma_cm-1": [78, 79, 105, 108, 127, 128, 173, 178, 183, 186, 196, 201, 202, 209, 240], "frequencies_at_zone_boundary_cm-1": {"q = (1, 0, 0)": [49, 50, 58, 59, 79, 95, 106, 108, 135, 173, 177, 181, 181, 201, 203, 208, 209, 241], "q = (1/2, 1/2, 0)": [72, 97, 101, 114, 115, 135, 140, 169, 172, 174, 177, 186, 192, 195, 197, 206, 208, 226], "q = (1/2, 1/2, 1/2)": [96, 96, 100, 100, 102, 102, 118, 118, 135, 135, 172, 172, 216, 216, 220, 220, 240, 240], "q = (1, 0, 1/2)": [97, 97, 109, 109, 121, 121, 142, 142, 169, 169, 180, 180, 186, 186, 200, 200, 240, 240], "q = (0, 0, 1/2)": [105, 105, 111, 111, 121, 121, 140, 140, 172, 172, 181, 181, 183, 183, 198, 198, 241, 241]}, "dispersion_cm-1": {"(ζ, 0, 0)": {"ζ = 0": [0, 0, 0, 78, 79, 105, 108, 127, 128, 173, 178, 183, 186, 196, 201, 202, 209, 240], "ζ = 1/4*": [57, 71, 91, 91, 100, 116, 128, 137, 147, 175, 184, 185, 189, 191, 198, 203, 210, 233], "ζ = 1/2*": [72, 93, 105, 114, 115, 133, 141, 169, 173, 174, 177, 185, 192, 196, 196, 206, 207, 226], "ζ = 3/4*": [63, 74, 82, 88, 113, 116, 128, 138, 147, 175, 176, 179, 192, 193, 204, 207, 207, 234], "ζ = 1": [49, 50, 58, 59, 79, 95, 106, 108, 135, 173, 177, 181, 181, 201, 203, 208, 209, 241]}, "(0, ζ, 0)": {"ζ = 0": [0, 0, 0, 78, 79, 105, 108, 127, 128, 173, 178, 183, 186, 196, 201, 202, 209, 240], "ζ = 1/4*": [14, 15, 24, 76, 77, 105, 108, 123, 131, 173, 178, 182, 184, 199, 201, 202, 209, 240], "ζ = 1/2*": [29, 29, 47, 71, 72, 105, 108, 115, 133, 173, 178, 182, 182, 201, 202, 203, 209, 240], "ζ = 3/4*": [41, 41, 64, 65, 67, 104, 106, 108, 134, 173, 177, 181, 181, 201, 203, 207, 209, 241], "ζ = 1": [49, 50, 58, 59, 79, 95, 106, 108, 135, 173, 177, 181, 181, 201, 203, 208, 209, 241]}, "(0, 0, ζ)": {"ζ = 0": [0, 0, 0, 78, 79, 105, 108, 127, 128, 173, 178, 183, 186, 196, 201, 202, 209, 240], "ζ = 1/8*": [31, 36, 55, 82, 86, 114, 115, 128, 132, 172, 177, 180, 186, 197, 198, 206, 210, 241], "ζ = 1/4*": [60, 69, 87, 100, 106, 120, 134, 137, 147, 159, 176, 180, 190, 191, 199, 200, 222, 244], "ζ = 3/8*": [85, 95, 99, 116, 123, 128, 133, 140, 160, 172, 174, 185, 186, 189, 189, 202, 233, 245], "ζ = 1/2": [105, 105, 111, 111, 121, 121, 140, 140, 172, 172, 181, 181, 183, 183, 198, 198, 241, 241]}}, "density_of_states": {"bin_width_cm-1": 20, "percent_of_modes": [0, 0, 1, 4, 10, 15, 14, 5, 12, 13, 16, 5, 4]}, "mean_frequency_cm-1": 154, "mean_frequency_by_element_cm-1": {"Hf": 121, "Ge": 171}, "debye_temperature_of_the_mean_frequency_K": 296, "widest_gap_cm-1": 0, "zero_point_energy_meV_per_atom": 28.7, "vibrational_free_energy_meV_per_atom": {"50 K": 28, "100 K": 25, "200 K": 5, "298 K": -26, "600 K": -163, "1000 K": -405}, "vibrational_entropy_J_per_K_mol_atoms": {"50 K": 3.1, "100 K": 11.4, "200 K": 25.3, "298 K": 34.5, "600 K": 51.5, "1000 K": 64.1}, "isochoric_heat_capacity_J_per_K_mol_atoms": {"50 K": 7.3, "100 K": 16.7, "200 K": 22.3, "298 K": 23.7, "600 K": 24.6, "1000 K": 24.8}, "isochoric_specific_heat_at_298_K_J_per_g_K": 0.22, "mean_on_site_force_constant_N_per_m": {"Hf": 170, "Ge": 135}, "rms_displacement_along_one_axis_at_298_K_Å": {"Hf": 0.064, "Ge": 0.073}, "rms_displacement_along_one_axis_at_0_K_Å": {"Hf": 0.03, "Ge": 0.039}, "rms_displacement_by_axis_at_298_K_Å": {"Hf": {"a": 0.063, "b": 0.065, "c": 0.064}, "Ge": {"a": 0.07, "b": 0.08, "c": 0.067}}}, "structure": {"cell": {"a": 3.788, "b": 15.047, "c": 3.746}, "sites": [["Hf", "4c", 0, 0.1065, 0.25], ["Ge", "4c", 0, 0.4409, 0.25], ["Ge", "4c", 0, 0.7498, 0.25]], "relaxed_in": "r²SCAN", "starting_structure": "a measured one from the Crystallography Open Database"}, "ground_state": {"method": "r²SCAN", "program": "dft", "energy_above_hull_meV_per_atom": 0, "magnetic_order": "none"}, "notes_on_the_results": {"notes": ["The zone's boundary is listed only where a wave doubles the cell. The softest mode there has 51% of its kinetic energy on Hf and 49% on Ge, and moves the atoms mostly along a. Ge moves furthest.", "The spectrum has no gap wider than 6 cm⁻¹."]}, "run_times": {"this_property": ["r²SCAN single point (6 atoms, 800 k-points): 17 s on 4 vCPUs (AMD EPYC).", "r²SCAN single point, 26 runs: from 18 s (6 atoms, 800 k-points) to 95 s (12 atoms, 400 k-points) on 16 vCPUs, summing to 20 min.", "phonopy, phonon spectrum and thermal properties from given force constants (6 atoms): 1 s on 4 vCPUs (Intel Xeon).", "phonopy, phonon density of states from given force constants (6 atoms): 1 s on 4 vCPUs (Intel Xeon).", "phonopy, phonon dispersion from given force constants (6 atoms): 1 s on 4 vCPUs (Intel Xeon).", "Together these used 5.2 vCPU-hours."]}}